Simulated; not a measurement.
{"formula": "ZnWO4", "space_group": "P2/c", "property": "sound speeds, the Debye temperature, and rough estimates of the thermal conductivity", "method": {"name": "Christoffel's equation for sound, starting from the crystal as relaxed in optB86b-vdW", "program": "VASP 6.6.1", "run_in": "optB86b-vdW", "by_quantity": ["Debye temperature, longitudinal speed of sound, transverse speed of sound: optB86b-vdW, from the elastic constants"], "in_general": "The elastic constants, from strained cells in the ground state's own method, give the speeds and the Debye temperature. Cahill's model gives the conductivity of a glass, and Slack's formula a rough one for the crystal, with no scattering calculated and the anharmonicity guessed from Poisson's ratio. In our test on 51 measured crystals, with r²SCAN's elastic constants, Slack's was typically off by a factor of 2.6, either way. The ground state's own program gives the stresses. Our own scripts fit the elastic constants to them, and apply the published formulas."}, "structure": {"cell": {"a": 4.687, "b": 5.748, "c": 4.937, "beta": 90.59}, "sites": [["Zn", "2e", 0, 0.1792, 0.25], ["W", "2f", 0.5, 0.6816, 0.25], ["O", "4g", 0.2435, 0.1235, 0.5969], ["O", "4g", 0.2826, 0.3948, 0.0643]], "relaxed_in": "optB86b-vdW", "starting_structure": "a measured one from the Crystallography Open Database"}, "values": {"longitudinal_sound_speed_of_a_polycrystal_in_km/s": 5.34, "shear_sound_speed_of_a_polycrystal_in_km/s": 2.62, "Debye_mean_of_the_sound_speeds_in_km/s": 2.91, "highest_sound_speed_in_any_direction_in_km/s": 6.05, "lowest_sound_speed_in_any_direction_in_km/s": 1.86, "acoustic_impedance_of_a_polycrystal_in_MRayl": 41.8, "Debye_temperature_from_the_elastic_constants_in_K": 389, "least_lattice_thermal_conductivity_at_300_K_by_Cahill's_model_in_W/(m_K)": 1.03, "lattice_thermal_conductivity_at_300_K_by_Slack's_formula_in_W/(m_K)": 3.1}, "notes_on_the_results": {"notes": ["Sound, from the elastic constants by VASP's optB86b-vdW: in a polycrystal 5.34 km/s lengthwise and 2.62 in shear, from a bulk modulus of 152 GPa, a shear modulus of 53.5 GPa and a density of 7.82 g/cm³. Its acoustic impedance is 41.8 MRayl.", "The three waves' speeds in km/s are 5.36, 2.95 and 1.86 along a; 5.12, 2.92 and 1.86 along b; 5.99, 2.96 and 2.92 along c. Over all directions they range from 1.86 to 6.05.", "Debye temperature: 389 K, from a mean speed of 2.91 km/s, which is over the single crystal's directions and weights the slowest waves most.", "Cahill's model gives 1.03 W/(m K) at 300 K for the conductivity that its lattice would have as a glass, which is roughly the least that it could have.", "Slack's formula gives 3.1 W/(m K) at 300 K, for 12 atoms in the primitive cell and a Grüneisen parameter of 2.07, which is only guessed from Poisson's ratio, 0.34. No scattering of phonons was calculated."]}, "run_times": {"this_calculation": ["The learned potential PET-OMat, finite-difference Hessian to precondition DFT's relaxation, 9 runs (12 atoms): 8 to 12 s each on 4 vCPUs, summing to 92 s.", "VASP, optB86b-vdW relaxation in a fixed cell for the elastic constants, 9 runs (12 atoms, 150 k-points): from 2.7 min (2 steps) to 14 min (5 steps) on 16 vCPUs, summing to 63 min.", "Together these used 17 vCPU-hours."]}}